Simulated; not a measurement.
{"formula": "Mg2SiO4", "space_group": "Pnma", "property": "the gap and the moments in a hybrid functional", "method": {"name": "a hybrid functional, starting from the crystal as relaxed in r²SCAN", "program": "dft", "settings": {"hybrid": "PBE0"}, "run_in": "PBE0", "as_run": ["The DFT code calculated the crystal as relaxed in r²SCAN, with no atom moved, in PBE0, which has 25% exact exchange at every range, with the rest of exchange and correlation from PBE."], "in_general": "Bands and any moments are made self-consistent in the hybrid from the ground state's magnetic order, with atoms held and without spin–orbit coupling. The less a crystal screens, the more exact exchange it needs. In our tests against 125 nonmagnetic solids' measured gaps, HSE06 was mostly nearer where PBE0 gave under 5 eV, which averaged 0.5 too wide. PBE0 was nearer above. Beyond 6.5 eV both fell short. The DFT code gives the levels and the moments, and our own scripts find the band edges among them."}, "notes": ["The DFT code calculated the crystal as relaxed in r²SCAN, with no atom moved, in PBE0, which has 25% exact exchange at every range, with the rest of exchange and correlation from PBE."], "structure": {"cell": {"a": 10.183, "b": 5.974, "c": 4.752}, "sites": [["Mg", "4a", 0, 0, 0], ["Mg", "4c", 0.2233, 0.25, 0.4911], ["Si", "4c", 0.4062, 0.25, 0.9259], ["O", "4c", 0.0535, 0.25, 0.722], ["O", "4c", 0.4084, 0.25, 0.266], ["O", "8d", 0.163, 0.5326, 0.2765]], "relaxed_in": "r²SCAN", "starting_structure": "a measured one from the Crystallography Open Database"}, "values": {"band_gap_by_PBE0_in_eV": 7.44}, "notes_on_the_results": {"notes": ["Band gap (PBE0): 7.44 eV, direct, at Γ. r²SCAN's own gap is 5.66 eV, and direct."]}, "run_times": {"this_calculation": ["PBE0 single point with band energies (28 atoms, 16 k-points, bands at 4 k-points): 41 s on 16 vCPUs (AMD EPYC)."]}}